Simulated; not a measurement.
{"formula": "Sr5Rh2Sb", "space_group": "I4/mcm", "property": "Mössbauer parameters", "of": {"nucleus": "121Sb"}, "method": {"name": "r²SCAN", "program": "dft", "known_error": "These runs use the DFT code's usual PAW data, as the ground state did."}, "notes": ["The parameters are for atoms at rest. Velocities are for the γ ray of 37.13 keV. The coupling is eQVzz, for the ground level's tabulated quadrupole moment Q of −543 mb (Stone, IAEA, INDC(NDS)-0833, 2021).", "The hyperfine field rests on the calculated magnetic order, leaves out its orbital and dipolar parts, and isn't given as a value. At Sb in Pd₂MnSb it was 15% too large (Phys. Rev. C 13, OSTI 7362589).", "Spin–orbit coupling is left out, which can move the gradients at and beside Sb. In our tests it moved some heavy elements' by next to nothing, and Bi's in Bi₂Se₃ by over half.", "The gradients are those of the magnetic state, whose order, uneven filling of the orbitals or slight distortion can give a site a gradient or an asymmetry that the structure's symmetry forbids."], "caution": "The crystal's structure or ground state is in some doubt; see the notes after the results.", "structure": {"cell": {"a": 8.182, "c": 15.162}, "sites": [["Sr", "4c", 0, 0, 0], ["Sr", "16l", 0.1713, 0.6713, 0.1333], ["Rh", "8h", 0.3852, 0.8852, 0], ["Sb", "4a", 0, 0, 0.25]], "relaxed_in": "r²SCAN", "starting_structure": "a guess, made by putting other elements into another crystal's structure, and relaxing or resizing it with learned potentials"}, "values": {"sites": {"Sb": {"isomer_shift_mm_per_s": 1.1, "quadrupole_coupling_mm_per_s": -1.05, "Vzz_1e21_V_per_m2": 2.39, "asymmetry": 0, "Vzz_axis": "along c (towards a neighbouring Sr)", "contact_hyperfine_field_T": null}}}, "ground_state": {"method": "r²SCAN", "program": "dft", "energy_above_hull_meV_per_atom": 0, "magnetic_order": "ferromagnetic"}, "notes_on_the_results": {"notes": ["At Sb the calculation gives a contact hyperfine field of +4.9 T, counted as positive along the crystal's net spin moment.", "By Löwdin's projections in the DFT code, Sb's valence shell holds 1.48 s and 3.96 p electrons, of which the p orbital along the axis of Vzz holds 1.30 electrons, and the two across it 1.33 each on average. These counts move charge from anions to cations, so they compare only between sites with like neighbours, and to about 0.03 electron. In our tests an imbalance of under 0.2 electron followed the gradient poorly. In a few test crystals an s electron was worth about −19 mm/s of shift, and a p electron +1.", "The isomer shift is against InSb, from the density at the nucleus by a straight line that is fitted to the measured shifts of 16 sites. How well it ranks similar crystals hasn't been tested.", "The remaining notes are on the crystal's structure and ground state.", "DFT often gives a metal weak moments that the real one lacks, so this one's may not be real."]}, "run_times": {"this_property": ["r²SCAN single point with electric field gradients (16 atoms, 432 k-points, spin-polarised): 63 s on 16 vCPUs (Intel Xeon).", "r²SCAN single point with electric field gradients on a coarser k-mesh as a check (16 atoms, 200 k-points, spin-polarised): 2.9 min on 4 vCPUs (Intel Xeon).", "r²SCAN single point, 2 runs (16 atoms, 200 k-points, spin-polarised): 67 to 68 s each on 16 vCPUs (AMD EPYC).", "Together these used 64 vCPU-minutes."]}}